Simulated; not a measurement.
{"formula": "VSF3", "space_group": "P2_1/c", "property": "dielectric response", "method": {"name": "r²SCAN+U (U = 1 eV on V) finite displacements for the vibrations and the Born charges, by forces and Berry phases, and HSE06 perturbation theory for the electronic permittivity, at 0 K, in its magnetic order", "program": "dft", "known_error": "In our tests of this method on magnetic insulators in which HSE06 gave a value, most of them with a U, the electronic permittivity was typically 5% from the measured one (12 crystals, whose mean errors reached 10%), and the static one typically 7% (15, many measured at room temperature, whose mean errors reached 21%)."}, "notes": ["Perturbation theory here doesn't take r²SCAN with spin, so the electronic permittivity is HSE06's, on the same structure.", "The indices and the reflectance, at normal incidence, hold well below the gap and above the vibrations, and the polarisability is by Clausius and Mossotti's relation. A single permittivity is a mean over directions, and the single index and the reflectance follow from the mean electronic permittivity. The principal indices are listed lowest first, and the birefringence is their spread.", "Tensors have x along a and y in the plane of a and b, and a Born tensor is that of the atom at its site's listed position, with a row for each direction of the field. An element's sites are numbered in the structure's order.", "The listed frequencies are harmonic, at Γ and transverse, with each degenerate set given once. Stability away from Γ wasn't calculated.", "The remaining notes are on the crystal's structure and ground state.", "In our tests on five chlorides and bromides, the gap in r²SCAN with a U was up to 1.5 eV too narrow. We have tested no fluoride, whose gap may be several eV too narrow.", "r²SCAN+U can choose the wrong magnetic order, or give one to a crystal that really has none."], "caution": "Some of these results are doubtful; see the notes after them.", "structure": {"cell": {"a": 6.024, "b": 5.173, "c": 9.86, "beta": 105.87}, "sites": [["V", "4e", 0.1365, 0.1208, 0.393], ["S", "4e", 0.4147, 0.077, 0.0576], ["F", "4e", 0.0645, 0.1033, 0.7629], ["F", "4e", 0.1306, 0.6713, 0.0269], ["F", "4e", 0.3846, -0.0065, 0.3477]], "relaxed_in": "r²SCAN+U (U = 1 eV on V)", "starting_structure": "a calculated one from the Open Quantum Materials Database"}, "values": {"static_permittivity": 6.76, "electronic_permittivity": 3.31, "ionic_permittivity": 3.46, "refractive_index": 1.82, "principal_refractive_indices": [1.684, 1.859, 1.904], "birefringence": 0.22, "reflectance_below_the_gap": 0.084, "electronic_polarisability_Å3_per_formula_unit": 7.67, "static_permittivity_tensor": [[6.46, 0, 0.69], [0, 8.24, 0], [0.69, 0, 5.58]], "electronic_permittivity_tensor": [[3.42, 0, 0.14], [0, 3.62, 0], [0.14, 0, 2.87]], "born_charges_e": [{"site": "V", "mean": 3.34, "tensor": [[3.48, -0.08, 0.09], [-0.59, 3.48, -0.46], [-0.24, -0.5, 3.06]]}, {"site": "S", "mean": 0.64, "tensor": [[0.44, 0.25, 0.02], [0.37, 1.04, 0.28], [0.1, 0.15, 0.45]]}, {"site": "F1", "mean": -1.43, "tensor": [[-0.86, -0.93, -1.01], [-0.39, -1.5, -1.07], [-0.42, -1.26, -1.91]]}, {"site": "F2", "mean": -1.41, "tensor": [[-2.08, -0.04, 0.74], [0.42, -1.36, -0.84], [0.36, -0.26, -0.78]]}, {"site": "F3", "mean": -1.15, "tensor": [[-0.97, 0.25, 0.16], [1.61, -1.65, -0.06], [0.2, 0.14, -0.82]]}], "infrared_active_frequencies_cm-1": [82, 84, 93, 98, 116, 146, 156, 163, 180, 183, 196, 197, 225, 225, 239, 245, 257, 289, 290, 351, 353, 420, 440, 517, 544, 608, 610], "permittivity_that_each_adds": [0.01, 0.28, 0.02, 0.22, 0.01, 0.07, 0.02, 0.01, 0.06, 0.02, 0.04, 0.1, 0.04, 0.32, 0.09, 0.06, 0.14, 0.25, 0.21, 0.02, 0.0, 0.47, 0.08, 0.22, 0.39, 0.21, 0.1], "other_optical_frequencies_cm-1": [75, 96, 108, 116, 133, 140, 145, 173, 179, 182, 191, 198, 236, 237, 243, 257, 258, 279, 324, 338, 345, 346, 490, 499, 521, 587, 613, 630, 676, 677], "highest_polar_longitudinal_frequency_cm-1": 687}, "ground_state": {"method": "r²SCAN+U", "program": "dft", "energy_above_hull_meV_per_atom": 275, "magnetic_order": "antiferromagnetic"}, "notes_on_the_results": {"notes": ["Of the 3.46 that the ions add to the mean permittivity, 0.47 comes from the vibration at 420 cm⁻¹ (kinetic energy 70% F and 30% V), 0.39 from that at 544 cm⁻¹ (87% F and 13% V) and 0.32 from that at 225 cm⁻¹ (47% F and 45% S). The lowest vibration that adds 0.1 or more is at 84 cm⁻¹ (66% F and 27% S), and adds 0.28. The polar vibrations' mean frequency, weighted by what each adds and taken over inverse squares, is 185 cm⁻¹.", "The lowest optical vibration's kinetic energy is 71% F and 27% V, and the highest one's 96% S.", "Where the gap without exact exchange is narrow or closed, as it is here, HSE06's electronic permittivity can be far off.", "The structure's symmetry forbids piezoelectricity.", "For comparison, the crystal was relaxed again and calculated wholly in PBEsol, with a U of 2.4 eV on V. Its volume there is 1.5% smaller. Its gap on the k-mesh is then 1.02 eV. That gives a mean electronic permittivity of 4.55 and a static one of 8.55, with the lowest vibration at 76 cm⁻¹. That relaxation, and any run in PBEsol with phonons or Berry phases, count in this record's times, but not in its values.", "The remaining notes are on the crystal's structure and ground state.", "The crystal's relaxation moved far from the starting structure."]}, "run_times": {"this_property": ["r²SCAN+U finite-difference Γ-point phonons with their ground state (20 atoms, 72 k-points, spin-polarised): 22 min on 16 vCPUs (Intel Xeon).", "r²SCAN+U single point with Berry-phase polarisation, 31 runs (20 atoms, 168 k-points, spin-polarised): 34 s to 2.3 min each on 16 vCPUs, summing to 40 min.", "HSE06 single point (20 atoms, 36 k-points, spin-polarised): 15 min on 16 vCPUs (Intel Xeon).", "HSE06 DFPT permittivity and Born charges with their ground state (20 atoms, 36 k-points, further k-points of its own for the field's response, spin-polarised): 13 min on 32 vCPUs (Intel Xeon).", "PBEsol+U single point, 4 runs (20 atoms, spin-polarised): from 13 s (18 k-points, light settings) to 21 s (36 k-points) on 4 vCPUs (AMD EPYC), summing to 66 s.", "PBEsol+U single point (20 atoms, 140 k-points, spin-polarised): 18 s on 16 vCPUs (AMD EPYC).", "PBEsol+U search for the lowest filling of the orbitals, 2 runs (20 atoms, 12 k-points, spin-polarised, light settings): 16 to 73 s each on 4 vCPUs (AMD EPYC).", "PBEsol+U relaxation (20 atoms, 72 k-points, spin-polarised, 8 steps): 28 s on 16 vCPUs (AMD EPYC).", "PBEsol+U single point with band energies, 2 runs (20 atoms, 140 k-points, spin-polarised): 29 s (bands at 34 k-points) and 36 s (bands at 94 k-points) on 16 vCPUs (AMD EPYC).", "PBEsol+U DFPT Γ-point phonons, permittivity and Born charges with their ground state (20 atoms, 90 k-points, further k-points of its own for the field's response, spin-polarised): 5.2 min on 16 vCPUs (Intel Xeon).", "Together these used 29 vCPU-hours."]}}